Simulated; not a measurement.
{"formula": "ZnGa3ON3", "space_group": "P1", "property": "effective masses", "method": {"name": "r²SCAN without spin–orbit coupling or phonons, as the bare bands' conductivity masses, averaged over each edge's carriers at 300 K", "program": "The DFT code and BoltzTraP2 26.3.1"}, "notes": ["A carrier's mass is the harmonic mean over directions.", "The distance to the next band is the least at one k-point, among the states within 0.1 eV of the edge.", "Values are capped at 50 mₑ. A heavier mass is only rough, and the interpolation's noise can make it far too light.", "The remaining notes are on the crystal's structure and ground state.", "The gap of an oxide of Zn, Cd, In or tetravalent Sn in r²SCAN is often half the real one."], "caution": "Some of these results are doubtful; see the notes after them.", "structure": {"cell": {"a": 6.407, "b": 6.407, "c": 10.395, "alpha": 89.85, "beta": 89.96, "gamma": 60.01}, "sites": [["Zn", "1a", 0, 0, 0], ["Zn", "1a", 0.1612, 0.1765, 0.7457], ["Zn", "1a", 0.4941, 0.011, 0.9996], ["Zn", "1a", 0.6654, 0.6676, 0.2415], ["Ga", "1a", 0.0084, 0.4957, 0.9902], ["Ga", "1a", 0.1658, 0.1701, 0.2351], ["Ga", "1a", 0.1679, 0.6593, 0.7366], ["Ga", "1a", 0.1688, 0.664, 0.2368], ["Ga", "1a", 0.4964, 0.4934, 0.9916], ["Ga", "1a", 0.4988, 0.5008, 0.4819], ["Ga", "1a", 0.5087, 0.9958, 0.4805], ["Ga", "1a", 0.6632, 0.171, 0.235], ["Ga", "1a", 0.6634, 0.1731, 0.7357], ["Ga", "1a", 0.6726, 0.6586, 0.7364], ["Ga", "1a", 0.9952, 0.5099, 0.4811], ["Ga", "1a", 0.9954, 0.995, 0.4827], ["O", "1a", 0.1663, 0.1653, 0.5441], ["O", "1a", 0.5125, 0.9933, 0.788], ["O", "1a", 0.6707, 0.6562, 0.038], ["O", "1a", 0.9936, 0.9939, 0.786], ["N", "1a", 0.0072, 0.4969, 0.3005], ["N", "1a", 0.1594, 0.1763, 0.0499], ["N", "1a", 0.1672, 0.6665, 0.5505], ["N", "1a", 0.1703, 0.6598, 0.0501], ["N", "1a", 0.4945, 0.0098, 0.2996], ["N", "1a", 0.4957, 0.4973, 0.3], ["N", "1a", 0.4989, 0.5015, 0.7996], ["N", "1a", 0.6647, 0.1745, 0.0502], ["N", "1a", 0.666, 0.1676, 0.5506], ["N", "1a", 0.6657, 0.6665, 0.5498], ["N", "1a", 0.9934, 0.5125, 0.8013], ["N", "1a", 0.9998, 0.0005, 0.2998]], "relaxed_in": "r²SCAN", "starting_structure": "a calculated one from the Open Quantum Materials Database"}, "values": {"electron_mass_mₑ": 0.18, "electron_masses_by_direction_mₑ": {"at 14° from [1−11]": 0.19, "across that direction": 0.18}, "electron_density_of_states_mass_mₑ": 0.18, "effective_density_of_conduction_states_at_300_K_per_cm3": 1.8e+18, "conduction_bottom_at": "Γ", "distance_to_the_next_conduction_band_eV": 1.78, "hole_mass_mₑ": 0.87, "hole_masses_by_direction_mₑ": {"along a": 0.33, "normal to the ac plane": 2.5, "along c": "over 50"}, "hole_density_of_states_mass_mₑ": 2.3, "effective_density_of_valence_states_at_300_K_per_cm3": 8.6e+19, "valence_top_at": "Γ", "distance_to_the_next_valence_band_eV": 0.33}, "ground_state": {"method": "r²SCAN", "program": "dft", "energy_above_hull_meV_per_atom": 58, "magnetic_order": "none"}, "notes_on_the_results": {"notes": ["Holes, whose edge lies at Γ: 0.33 mₑ along a, 2.50 normal to the ac plane and 510 along c, with a harmonic mean of 0.87. Their density-of-states mass, with all bands and valleys, is 2.28 mₑ. At the edge's own wavevector, the next band lies 0.39 eV lower. Among the states within 0.1 eV of the edge, that vertical distance falls to about 0.33 eV.", "The gap of these bands, 0.57 eV, is well under HSE06's with spin–orbit coupling, 1.52, so a light band's mass is probably too light."], "on_the_method": {"known_error": "These bands' gap is far from HSE06's, which our tests don't cover, and a light band's mass can then be off by a factor of two or more."}}, "run_times": {"this_property": ["r²SCAN single point with band energies, 6 runs (32 atoms, 75 k-points): from 25 s (bands at 1 k-point) to 2.3 min (bands at 262 k-points) on 16 vCPUs (AMD EPYC), summing to 9.3 min.", "BoltzTraP2, band interpolation and Boltzmann transport (32 atoms, 3 bands, 606 irreducible k-points): 9 s on 4 vCPUs (AMD EPYC).", "Together these used 2.5 vCPU-hours."]}}